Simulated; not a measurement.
{"formula": "TbN", "space_group": "Fm-3m", "property": "a first look at the mean thermal expansion and, from orthorhombic up, each axis's", "method": {"name": "quasi-harmonic phonons in a learned potential, starting from the crystal as relaxed in r²SCAN", "program": "the learned potential PET-OMat", "settings": {"potential": "PET-OMat"}, "run_in": "PET-OMat", "by_quantity": ["bulk modulus: PET-OMat, Reuss's bound at 300 K, on a structure that the potential relaxed and DFT didn't", "Grüneisen parameter, linear thermal expansion: PET-OMat, quasi-harmonic to first order, on a structure that the potential relaxed and DFT didn't, at 300 K", "heat capacity: PET-OMat, quasi-harmonic to first order, at constant pressure, on a structure that the potential relaxed and DFT didn't, at 300 K", "mean linear thermal expansion: PET-OMat, quasi-harmonic to first order, on a structure that the potential relaxed and DFT didn't"], "in_general": "The potential, not DFT, relaxes the crystal, whose phonons are calculated with it pulled and pushed. Grüneisen's relation gives the expansion, at the volume of 0 K. A potential's phonons can change erratically with strain. Which axis expands most is often wrong. The potential gives the forces and stresses. Our own scripts relax the crystal and take its compliance and force constants by finite differences, phonopy interpolates those, and the scripts sum over the modes.", "caveats": ["This first-order formula was chosen here over the full quasi-harmonic one because it matched measured expansions better, and this crystal may have been among those compared.", "Our PAW files hold the 4f electrons of Tb in the core, as those of a trivalent ion, so its 4f moments and levels are left out unless a method treats that shell by name."]}, "notes": ["Thermal expansion, quasi-harmonic to first order, in the learned potential PET-OMat, which learned PBE. The potential itself relaxed the crystal, to 15.10 Å³ per atom, and every value here is for that structure, which DFT didn't relax. The phonons are on a dense mesh, with the crystal pulled and pushed a little. It leaves out electrons, spins, defects, melting and other changes of phase, and any anharmonicity beyond the modes' shift with strain."], "values": {"mean_linear_thermal_expansion_at_300_K_by_a_learned_potential_in_10⁻⁶/K": 10.4, "mean_linear_thermal_expansion_from_300_to_1000_K_by_a_learned_potential_in_10⁻⁶/K": 11.3, "mean_Grüneisen_parameter_at_300_K_by_a_learned_potential": 2.02, "thermal_pressure_coefficient_at_300_K_by_a_learned_potential_in_MPa/K": 4.77, "Reuss_bulk_modulus_at_300_K_by_a_learned_potential_in_GPa": "148.6 (and 155.3 at 0 K without vibrations)", "heat_capacity_at_constant_pressure_at_300_K_by_a_learned_potential_in_J/(K·mol_of_atoms)": 22.0, "thermal_expansion_along_a_at_300_K_by_a_learned_potential_in_10⁻⁶/K": 10.4, "thermal_expansion_along_b_at_300_K_by_a_learned_potential_in_10⁻⁶/K": 10.4, "thermal_expansion_along_c_at_300_K_by_a_learned_potential_in_10⁻⁶/K": 10.4}, "structure": {"cell": {"a": 4.926}, "sites": [["Tb", "4a", 0, 0, 0], ["N", "4b", 0.5, 0.5, 0.5]], "relaxed_in": "r²SCAN", "starting_structure": "a measured one from the Crystallography Open Database"}, "notes_on_the_results": {"notes": ["At 300 K the mean linear coefficient is 10.4 × 10⁻⁶/K. The mean coefficient is 6.2 at 100 K, 9.3 at 200 K, 11.0 at 400 K, 11.2 at 500 K, 11.4 at 700 K, 11.6 at 1000 K and 11.6 at 1300 K, and averages 11.3 from 300 to 1000 K. The modes and the stiffness are kept as at 0 K, so a real crystal's coefficient usually rises further when hot.", "At 300 K the coefficient is the mean Grüneisen parameter, 2.02, times the heat capacity, 2.36 J/(K cm³), over three times the bulk modulus, 152.1 GPa by Reuss's bound, all at the volume that zero-point motion gives at 0 K. The first two multiply to the thermal pressure coefficient, by which the pressure rises at fixed volume: 4.77 MPa/K.", "The lower half of the modes, at 127 cm⁻¹ on average and with 98% of their kinetic energy on Tb, have a Grüneisen parameter of 2.29, and add 6.6 × 10⁻⁶/K to the mean coefficient. For the upper half (376 cm⁻¹, 98% on N) those are 1.67 and 3.8.", "Zero-point motion changes the static crystal's volume by +0.55%, and warming to 300 K by a further +0.62%. That takes the bulk modulus from the static crystal's 155.3 GPa to 148.6. The heat capacity at 300 K is 21.6 J/(K·mol of atoms) at constant volume, and 22.0 at constant pressure."]}, "run_times": {"this_calculation": ["The learned potential PET-OMat, relaxation (2 atoms): 10 s on 4 vCPUs (Intel Xeon).", "The learned potential PET-OMat, relaxation, and quasi-harmonic phonons in supercells (2-atom unit cell): 25 s on 4 vCPUs (Intel Xeon).", "Together these used 2.3 vCPU-minutes."]}}